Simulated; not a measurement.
{"material": "amorphous SiO₂/largely crystalline HfO₂ with an oxide layer of 75% Ac and 25% Gd", "family": "dipole layers between amorphous silica and largely crystalline hafnia", "design": {"dopant": "Gd", "codopant": "Ac", "share": 75}, "added_cations_1e14_per_cm2": {"Ac": 5.44, "Gd": 1.81}, "method": "Learned potentials made this structure. NEP89 quenched the two films, and PET-MAD relaxed them, and then, with every mass set to 25 u, melted the middle of the stack at 5000 K, held it at 3200 K for 4.5 ps, cooled it to 1400 K in 9 ps and then to 100 K, and relaxed it. r²SCAN in VASP at 420 eV (PAW, Γ point, dipole correction) then relaxed it for up to 12 steps, towards 0.12 eV/Å. Atoms tagged 0 stayed where the potentials put them, and those tagged 2 moved as one body. A threshold shift is the vacuum step of a blank, which is the same stack with a layer of HfO₂, less this stack's. The learned potential is poor for open 4f shells, so it melted Y in place of Gd, and only the DFT relaxation tells the two apart. There Gd is trivalent, with its 4f electrons held in the core, so their levels are left out of the gap. Our DFT code has no PAW file of Eu, Gd or Yb with 4f in the core, so VASP calculated these cells. The undoped ones are our DFT code's.", "check_against_measurements": "This method missed its check: for six elements, differences between mean shifts were 0.32 V off, where 0.25 was allowed and predicting no change gives 0.44. That supports a large change's direction, and not its size. The other quantities are unchecked. No measured shift was compared for Ac. Measured with Gd alone, in other stacks: about −0.35 V from a cap of unknown dose, though +0.11 V without the gate's silicon overlayer (Caraveo-Frescas et al., Applied Physics Letters, 2012).", "limits": "There is no silicon channel, gate metal or fixed charge, and the layer was put at the interface by hand. The potentials have no explicit long-range electrostatics. PET-MAD's energies favour large dipoles more than r²SCAN's do, so it probably exaggerates differences between layers. The slab's free faces can set its gap. The melt's height is fixed by an assumed volume for each oxide, which the added thickness mostly repeats.", "note": "This is one small glass. Its step scatters from glass to glass by 0.6 to 1.2 V, depending on the layer, so only the mean of many is a prediction. A state's shares are of its weight inside VASP's PAW spheres, and another division would give other shares.", "zero_of_the_shifts": "The blank only adds HfO₂ to HfO₂, which should shift nothing, yet its vacuum step lies 0.26 ± 0.05 V from that of the stack with no layer, for an unknown cause. So the zero of these shifts is unsure by about that much, and those from the blank were mostly more negative than the measured ones.", "threshold_shift_of_all_cells_V": {"mean": -0.62, "standard_error": 0.065, "cells": 128, "mean_from_the_stack_with_no_layer": -0.355}, "r2SCAN": {"vacuum_step_hafnia_less_silica_eV": -0.662, "slab_gap_eV": 3.99, "highest_filled_state_shares": {"O": 0.94, "Si": 0.0, "Hf": 0.06, "Ac": 0.0, "Gd": 0.0}, "lowest_empty_state_shares": {"O": 0.25, "Si": 0.01, "Hf": 0.55, "Ac": 0.14, "Gd": 0.05}, "threshold_shift_V": -0.364, "largest_force_left_eV_per_angstrom": 0.589, "dopants": {"Ac": {"effective_coordination_number": 5.71, "oxygen_bond_angstrom": 2.575, "share_of_its_oxygens_on_Si": 0.31, "share_of_its_oxygens_on_Hf": 0.84}, "Gd": {"effective_coordination_number": 5.99, "oxygen_bond_angstrom": 2.368, "share_of_its_oxygens_on_Si": 0.42, "share_of_its_oxygens_on_Hf": 0.83}}, "Si_O_Si_bridges": 42, "oxygens_on_one_Si": 13, "O_O_bonds": 0}, "structure_from_the_learned_potentials": {"cell_angstrom": [10.5, 10.5, 30.0], "elements": "O Si O Si O O O O O O Si O Si O O O O Si O Si O O O Si O O Si O O O O Si Si Si O O Si O Si O O O O O O O Si Si Si O Si O Si Si O Si O O O O Si O Si Si O O O O O O Si O O Hf O O O O O O O Hf O O Hf O O Hf Hf Hf Hf O O O O O Hf O O O O O Hf O Hf Hf Hf O Hf O Hf Hf O O O Hf O Hf Hf O O O O Hf O O O O O O Hf O O Hf O O Hf O O Hf Hf O O O O O O O Ac O O O Ac O Ac Gd O O Ac Ac Gd O O Ac", "tags": "10001100010110110101101110011001111100011100111000100111100001000000010011211212221112221112221121211221212112211211211221221222211222112112221111111111111111111111", "positions_angstrom": [[1.81, 3.047, 10.509], [8.499, 0.38, 6.545], [6.005, 5.307, 8.138], [9.253, 5.872, 7.08], [6.306, 2.312, 12.473], [6.51, 3.522, 10.304], [2.183, 1.842, 8.326], [8.112, 10.235, 7.988], [0.698, 2.908, 6.406], [6.823, 8.716, 9.139], [9.8, 2.844, 7.253], [9.323, 9.022, 10.004], [1.035, 1.888, 9.472], [5.594, 0.103, 7.519], [4.17, 3.651, 11.836], [9.801, 2.014, 14.324], [1.512, 9.627, 7.995], [6.596, 6.673, 11.733], [10.091, 1.973, 8.589], [8.24, 7.906, 9.444], [4.123, 4.118, 9.355], [7.318, 10.379, 5.533], [6.388, 0.627, 10.165], [5.0, 5.747, 15.254], [9.535, 10.455, 12.316], [7.854, 5.862, 6.248], [1.434, 7.113, 6.231], [2.186, 9.692, 13.632], [2.988, 8.133, 9.889], [1.994, 0.681, 5.966], [9.397, 4.352, 7.619], [1.638, 8.405, 12.851], [10.268, 9.859, 11.021], [3.129, 4.08, 10.597], [3.08, 7.72, 12.39], [6.58, 5.1, 12.171], [5.011, 2.874, 6.33], [5.503, 6.865, 6.03], [4.252, 7.87, 6.038], [7.786, 6.894, 10.652], [5.105, 6.912, 11.048], [0.711, 0.636, 10.454], [9.069, 6.907, 8.344], [4.816, 9.271, 5.322], [0.806, 7.31, 13.692], [2.69, 5.627, 10.865], [5.856, 3.721, 11.813], [2.5, 8.381, 8.386], [2.096, 2.129, 6.722], [8.59, 2.023, 6.523], [3.496, 7.05, 10.971], [5.71, 4.23, 5.749], [5.738, 3.947, 9.014], [7.693, 1.45, 17.184], [1.551, 0.881, 15.803], [5.97, 0.784, 11.796], [7.045, 0.624, 18.431], [1.685, 7.072, 7.851], [0.053, 6.23, 6.112], [9.991, 10.393, 6.239], [1.025, 9.971, 6.465], [3.599, 6.419, 14.708], [6.66, 10.376, 8.701], [6.28, 5.552, 6.537], [3.852, 8.416, 7.505], [5.303, 1.534, 5.448], [3.381, 3.003, 6.296], [5.571, 2.79, 7.875], [1.128, 8.597, 5.636], [0.858, 8.767, 11.5], [5.718, 0.02, 5.896], [2.946, 6.941, 5.545], [5.983, 6.998, 15.687], [3.372, 0.478, 16.801], [6.389, 9.187, 22.858], [3.979, 9.234, 16.098], [4.124, 1.241, 14.926], [6.387, 3.94, 22.859], [8.186, 9.927, 20.886], [8.14, 3.614, 24.67], [8.139, 8.865, 24.671], [4.637, 5.054, 23.153], [10.12, 5.255, 15.063], [9.785, 7.062, 19.817], [8.478, 5.524, 19.081], [9.888, 9.188, 22.855], [1.146, 1.172, 24.618], [8.138, 10.303, 23.145], [8.581, 0.513, 13.997], [0.408, 7.289, 17.998], [9.886, 8.946, 20.506], [9.891, 1.213, 22.664], [4.64, 1.172, 24.617], [2.885, 3.941, 22.86], [1.16, 3.047, 17.81], [0.745, 8.319, 16.344], [4.639, 10.302, 23.146], [7.916, 5.43, 21.018], [1.136, 3.612, 24.678], [10.084, 9.259, 18.538], [9.116, 6.468, 17.339], [6.388, 6.464, 22.668], [2.888, 7.718, 24.249], [6.696, 8.076, 19.355], [2.888, 2.465, 24.245], [2.838, 6.084, 20.515], [9.888, 2.467, 24.246], [3.309, 4.775, 19.009], [1.544, 5.91, 15.0], [1.134, 8.865, 24.672], [1.138, 5.052, 23.152], [0.205, 10.215, 16.781], [6.404, 5.398, 18.946], [2.891, 1.218, 22.657], [1.072, 10.061, 20.908], [2.943, 0.059, 20.021], [4.634, 3.612, 24.673], [6.354, 9.923, 19.849], [2.746, 4.019, 17.247], [9.891, 3.937, 22.859], [8.131, 1.175, 24.615], [1.243, 4.95, 20.998], [1.144, 6.424, 24.621], [1.137, 10.304, 23.144], [1.907, 10.454, 18.154], [2.893, 6.468, 22.665], [2.887, 9.192, 22.863], [9.888, 6.464, 22.668], [8.14, 6.424, 24.623], [4.762, 10.368, 21.008], [6.116, 6.515, 20.635], [6.386, 1.214, 22.659], [4.639, 8.862, 24.671], [6.389, 7.716, 24.25], [4.698, 5.056, 21.075], [2.975, 1.956, 19.922], [9.888, 7.72, 24.247], [4.371, 7.475, 20.262], [4.448, 10.097, 18.557], [6.386, 2.467, 24.243], [8.14, 5.054, 23.15], [4.638, 6.421, 24.627], [4.428, 0.419, 12.086], [4.108, 2.408, 17.332], [4.551, 4.968, 16.629], [6.851, 10.438, 12.888], [1.716, 5.904, 16.985], [7.168, 1.062, 15.638], [4.391, 7.578, 17.767], [2.026, 7.403, 19.215], [1.972, 3.903, 15.203], [7.057, 2.942, 17.32], [2.31, 1.51, 13.452], [5.684, 4.556, 14.423], [0.543, 2.842, 20.206], [10.302, 3.222, 16.054], [9.326, 1.322, 17.153], [9.367, 3.862, 18.948], [8.583, 7.142, 14.988], [5.215, 3.216, 19.519], [5.595, 2.778, 15.605], [9.216, 9.625, 15.246], [6.815, 7.519, 13.078], [4.827, 9.047, 13.892]]}, "structure_after_r2SCAN": {"cell_angstrom": [10.5, 10.5, 30.0], "elements": "O Si O Si O O O O O O Si O Si O O O O Si O Si O O O Si O O Si O O O O Si Si Si O O Si O Si O O O O O O O Si Si Si O Si O Si Si O Si O O O O Si O Si Si O O O O O O Si O O Hf O O O O O O O Hf O O Hf O O Hf Hf Hf Hf O O O O O Hf O O O O O Hf O Hf Hf Hf O Hf O Hf Hf O O O Hf O Hf Hf O O O O Hf O O O O O O Hf O O Hf O O Hf O O Hf Hf O O O O O O O Ac O O O Ac O Ac Gd O O Ac Ac Gd O O Ac", "tags": "10001100010110110101101110011001111100011100111000100111100001000000010011211212221112221112221121211221212112211211211221221222211222112112221111111111111111111111", "positions_angstrom": [[1.727, 3.02, 10.456], [8.499, 0.38, 6.545], [6.005, 5.307, 8.138], [9.253, 5.872, 7.08], [6.193, 2.227, 12.433], [6.346, 3.642, 10.42], [2.183, 1.842, 8.326], [8.112, 10.235, 7.988], [0.698, 2.908, 6.406], [6.78, 8.717, 9.13], [9.8, 2.844, 7.253], [9.218, 9.043, 9.996], [1.023, 1.844, 9.462], [5.594, 0.103, 7.519], [4.045, 3.701, 11.759], [9.442, 1.675, 14.457], [1.512, 9.627, 7.995], [6.559, 6.626, 11.672], [10.091, 1.973, 8.589], [8.194, 7.889, 9.421], [4.068, 4.06, 9.236], [7.318, 10.379, 5.533], [6.443, 0.732, 10.058], [4.69, 5.114, 14.886], [9.736, 10.388, 12.348], [7.854, 5.862, 6.248], [1.434, 7.113, 6.231], [1.94, 9.385, 13.506], [3.027, 8.14, 9.869], [1.994, 0.681, 5.966], [9.397, 4.352, 7.619], [1.492, 8.078, 12.715], [10.295, 9.748, 10.964], [3.076, 4.032, 10.482], [2.999, 7.495, 12.312], [6.623, 5.123, 12.291], [5.011, 2.874, 6.33], [5.503, 6.865, 6.03], [4.252, 7.87, 6.038], [7.738, 6.833, 10.579], [5.06, 6.776, 10.995], [0.727, 0.529, 10.392], [9.069, 6.907, 8.344], [4.816, 9.271, 5.322], [0.698, 6.88, 13.434], [2.585, 5.589, 10.619], [5.696, 3.749, 12.054], [2.5, 8.381, 8.386], [2.096, 2.129, 6.722], [8.59, 2.023, 6.523], [3.452, 6.938, 10.86], [5.71, 4.23, 5.749], [5.738, 3.947, 9.014], [7.403, 0.776, 16.947], [1.234, 0.212, 15.738], [5.945, 0.77, 11.642], [6.594, 0.23, 18.275], [1.685, 7.072, 7.851], [0.053, 6.23, 6.112], [9.991, 10.393, 6.239], [1.025, 9.971, 6.465], [3.28, 5.814, 14.502], [6.66, 10.376, 8.701], [6.28, 5.552, 6.537], [3.852, 8.416, 7.505], [5.303, 1.534, 5.448], [3.381, 3.003, 6.296], [5.571, 2.79, 7.875], [1.128, 8.597, 5.636], [0.753, 8.503, 11.341], [5.718, 0.02, 5.896], [2.946, 6.941, 5.545], [5.768, 6.222, 15.403], [3.074, -0.189, 16.578], [6.01, 8.433, 22.571], [3.732, 8.624, 15.832], [3.77, 0.664, 14.745], [6.007, 3.186, 22.572], [7.823, 9.199, 20.603], [7.76, 2.86, 24.383], [7.759, 8.111, 24.384], [4.257, 4.3, 22.866], [9.845, 4.78, 14.716], [9.306, 6.328, 19.552], [8.113, 4.712, 18.914], [9.508, 8.434, 22.567], [0.766, 0.418, 24.331], [7.758, 9.549, 22.858], [8.426, 0.111, 13.888], [0.033, 6.515, 17.797], [9.503, 8.2, 20.252], [9.511, 0.46, 22.376], [4.26, 0.418, 24.33], [2.506, 3.187, 22.573], [0.81, 2.502, 17.561], [0.248, 7.495, 16.086], [4.26, 9.548, 22.858], [7.502, 4.646, 20.786], [0.757, 2.858, 24.391], [9.73, 8.483, 18.292], [8.955, 5.343, 17.122], [6.009, 5.71, 22.381], [2.508, 6.964, 23.962], [6.294, 7.415, 19.089], [2.508, 1.711, 23.958], [2.472, 5.322, 20.222], [9.509, 1.714, 23.959], [3.015, 4.125, 18.662], [1.221, 5.441, 14.773], [0.754, 8.111, 24.385], [0.758, 4.299, 22.865], [-0.115, 9.48, 16.584], [6.066, 4.717, 18.669], [2.511, 0.464, 22.37], [0.684, 9.347, 20.635], [2.591, -0.805, 19.74], [4.254, 2.858, 24.386], [5.962, 9.271, 19.543], [2.414, 3.371, 16.886], [9.512, 3.183, 22.572], [7.752, 0.421, 24.328], [0.896, 4.182, 20.725], [0.765, 5.671, 24.334], [0.757, 9.55, 22.857], [1.648, 9.515, 17.897], [2.513, 5.714, 22.378], [2.507, 8.438, 22.576], [9.508, 5.71, 22.381], [7.76, 5.67, 24.336], [4.398, 9.587, 20.749], [5.726, 5.82, 20.342], [6.007, 0.461, 22.372], [4.26, 8.108, 24.384], [6.01, 6.962, 23.963], [4.333, 4.343, 20.8], [2.608, 1.092, 19.608], [9.509, 6.966, 23.96], [3.971, 6.736, 19.954], [4.182, 9.386, 18.305], [6.007, 1.713, 23.956], [7.76, 4.3, 22.863], [4.259, 5.667, 24.34], [4.454, 0.245, 11.836], [3.802, 1.76, 17.101], [4.317, 4.155, 16.174], [6.889, 10.35, 12.613], [1.488, 5.312, 16.773], [6.828, 0.248, 15.465], [4.054, 6.863, 17.415], [1.535, 6.688, 19.111], [1.698, 3.405, 14.939], [7.073, 2.385, 16.758], [1.497, 1.217, 13.529], [5.27, 3.957, 13.875], [0.25, 2.007, 19.973], [9.532, 3.013, 16.293], [9.008, 0.497, 17.076], [8.945, 3.004, 18.77], [8.282, 6.633, 14.76], [4.822, 2.471, 19.259], [5.293, 2.151, 15.24], [9.041, 9.099, 14.983], [6.767, 7.572, 12.954], [4.639, 9.031, 13.598]]}, "run_times": ["melt and quench of 2 cells with the learned potential PET-MAD, 64 runs (164 atoms): 2,941 to 5,178 s each on 4 vCPUs (AMD EPYC, Intel Xeon).", "r²SCAN relaxation in VASP, 128 runs (164 atoms): 1,108 to 4,688 s each on 16 vCPUs (AMD EPYC, Intel Xeon).", "HSE06 single point in VASP, 4 runs (164 atoms): 1,620 to 2,258 s each on 16 vCPUs (AMD EPYC, Intel Xeon)."]}